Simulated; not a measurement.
{"formula": "AmAt2·2H2O", "space_group": "C2/c", "property": "band gap", "method": {"name": "HSE06, without phonons or spin–orbit coupling", "program": "our DFT code", "known_error": "We have no test on such magnets, and in our tests on four magnetic dioxides of actinides HSE06 missed the measured gap by 0.3 eV on average."}, "notes": ["With americium this gap may depend on the code: in our one test, of its diiodide, VASP's was 0.4 eV narrower than our DFT code's.", "Spin–orbit coupling, which is left out, splits the 5f bands of americium, and may change this gap markedly.", "HSE06 with spin–orbit coupling isn't set up here for magnets.", "The remaining notes are on the crystal's structure and ground state.", "Nearly all the compounds of Am and At from which the hull is built are copies of like elements' compounds, so a missing competing phase is likelier than usual.", "Spin–orbit coupling, left out unless a result names it, is strong in At. In our r²SCAN tests it raised four astatides' formation energies by 0.2 eV per At atom, lowered KAtF₄'s by as much, and narrowed the astatides' gaps by up to 0.9 eV.", "A partly filled 5f shell has several states in r²SCAN, and a calculation can end in one that is up to 0.1 eV per atom above the lowest, with another gap and another ranking of the magnetic orders. In our tests against measurement, r²SCAN bound trivalent americium too weakly, by about 0.8 eV for each Am atom, and tetravalent by 0.4. So it can make americium divalent where it really isn't.", "The ground state's moments on americium are the spins alone, without the orbital moments that spin–orbit coupling brings. In trivalent americium, the usual kind, the orbital moment cancels the spin, so americium may really have no moment.", "r²SCAN puts the filled 5f levels of americium too high and the empty ones too low, so the real gap may be much wider than r²SCAN's.", "The ground state's two gaps alone don't show whether spin–orbit coupling has inverted the bands.", "r²SCAN can choose the wrong magnetic order, or give one to a crystal that really has none."], "caution": "The crystal's structure or ground state is in some doubt; see the notes after the results.", "structure": {"cell": {"a": 10.919, "b": 7.59, "c": 8.416, "beta": 109.83}, "sites": [["Am", "4e", 0, 0.0942, 0.25], ["O", "8f", 0.0117, 0.1994, 0.9451], ["H", "8f", 0.062, 0.276, 0.613], ["H", "8f", 0.0878, 0.2733, 0.9573], ["At", "8f", 0.2057, 0.4692, 0.3357]], "relaxed_in": "r²SCAN", "starting_structure": "a guess, made by putting other elements into another crystal's structure, with its cell estimated from like compounds, by learned potentials and a fit to DFT's volumes"}, "values": {"band_gap_eV": 1.81, "gap_type": "direct", "valence_top_at": "Γ", "conduction_bottom_at": "Γ", "least_direct_gap_eV": 1.81, "band_gap_with_spin_orbit_eV": null}, "ground_state": {"method": "r²SCAN", "program": "our DFT code", "energy_above_hull_meV_per_atom": 26, "band_gap_eV": 0.65, "band_gap_with_spin_orbit_eV": 0.1, "magnetic_order": "ferromagnetic", "kind_of_order_is_decided_in_this_method": false}, "notes_on_the_results": {"notes": ["Both edges belong to the majority spin.", "The remaining notes are on the crystal's structure and ground state.", "The magnetic order is undecided, since the lowest states are too close to rank with confidence.", "The gap depends on the order: in r²SCAN and on the same k-points, another state, with opposed spins and no net moment, has a gap that is 0.21 eV wider."]}, "run_times": {"this_property": ["Our DFT code, HSE06 single point with band energies (18 atoms, 30 k-points, bands at 4 k-points, spin-polarised): 4.0 min on 16 vCPUs (AMD EPYC).", "Our DFT code, PBEsol+U single point (18 atoms, 9 k-points, spin-polarised): 6 s on 4 vCPUs (AMD EPYC).", "Our DFT code, HSE06 single point (18 atoms, 30 k-points, spin-polarised): 2.1 min on 16 vCPUs (AMD EPYC).", "Together these used 98 vCPU-minutes."]}}